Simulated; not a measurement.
{"series": "Capture at the levels of Y_Hf–Y_Hf in monoclinic HfO₂", "what_changes": "the charge", "about": "These values are gathered from the members' own records, and the series may have further members that aren't given here. A pair of members is compared in the methods that have both. The methods disagree on it if two put it in opposite orders, each by more than any stated margin, and it's otherwise too close to tell if one is within that margin. Signs are counted likewise. A percentage is null where the mean size is within the margin. Agreement between methods doesn't show that they're right.", "quantities": [{"quantity": "the level above the valence band, in eV", "methods_and_checks": ["DFT, in supercells of 120 to 224 sites, with the screened hybrid HSE06, r²SCAN with 1/ε∞ of exact exchange (DD-r²SCAN), the middle-range hybrid HISS and plain r²SCAN. Each has its own band edges and its own curves, along the line between the two charges' minima. A small v is a vacancy. HSE06's levels passed their lab check, missing 55 measured ones, mostly in Si, Ge and GaN, by 0.13 eV on average (10% of the gap), while HISS's and r²SCAN's failed it. HSE06's differences within a host missed by 0.14 eV, nearly their own mean size, its only three in oxides were about 0.4 eV too shallow, and no gate oxide or silicon nitride was checked."], "members": [{"member": "(+1/0)", "note": "Its own record has further notes.", "HSE06": 0.3, "DD-r²SCAN": 0.77, "HISS": 0.79}, {"member": "(-1/-2)", "note": "-1 is never the stable charge. Its own record has further notes.", "HSE06": 0.76, "DD-r²SCAN": 1.25, "HISS": 1.3, "r²SCAN": 0.24}], "agreement": {"margin": 0.03, "all methods": {"on_each_member's_sign": {"agree": 2, "disagree": 0}, "on_each_pair's_order": {"disagree": 0}}, "DD-r²SCAN against HSE06": {"on_each_member's_sign": {"agree": 2, "disagree": 0}, "on_each_pair's_order": {"disagree": 0}, "mean_difference": 0.48, "mean_absolute_difference_as_percent_of_the_mean_size": 90.6, "mean_absolute_difference_in_changes_between_members_as_percent_of_their_mean_size": 4.3}, "HISS against HSE06": {"on_each_member's_sign": {"agree": 2, "disagree": 0}, "on_each_pair's_order": {"disagree": 0}, "mean_difference": 0.515, "mean_absolute_difference_as_percent_of_the_mean_size": 97.2, "mean_absolute_difference_in_changes_between_members_as_percent_of_their_mean_size": 10.9}}}, {"quantity": "the mean of the two charges' relaxation energies, in eV", "methods_and_checks": ["DFT, in supercells of 120 to 224 sites, with the screened hybrid HSE06, r²SCAN with 1/ε∞ of exact exchange (DD-r²SCAN), the middle-range hybrid HISS and plain r²SCAN. Each has its own band edges and its own curves, along the line between the two charges' minima. A small v is a vacancy. These missed their lab check: 20 in HSE06, mostly in GaN, were too large by 0.17 eV on average (53% of their mean), as an offset and not a factor, though changes within a host were good to 28%."], "members": [{"member": "(+1/0)", "note": "Its own record has further notes. HSE06's, DD-r²SCAN's and HISS's rest on an extended curve.", "HSE06": 1.11, "DD-r²SCAN": 1.29, "HISS": 1.4}, {"member": "(-1/-2)", "note": "-1 is never the stable charge. Its own record has further notes. HSE06's, DD-r²SCAN's and HISS's rest on an extended curve.", "HSE06": 1.18, "DD-r²SCAN": 1.26, "HISS": 1.42, "r²SCAN": 0.32}], "agreement": {"margin": 0.03, "all methods": {"on_each_member's_sign": {"agree": 2, "disagree": 0}, "on_each_pair's_order": {"agree": 0, "disagree": 0}}, "DD-r²SCAN against HSE06": {"on_each_member's_sign": {"agree": 2, "disagree": 0}, "on_each_pair's_order": {"agree": 0, "disagree": 0}, "mean_absolute_difference_as_percent_of_the_mean_size": 11.4, "mean_absolute_difference_in_changes_between_members_as_percent_of_their_mean_size": 142.9}, "HISS against HSE06": {"on_each_member's_sign": {"agree": 2, "disagree": 0}, "on_each_pair's_order": {"agree": 0, "disagree": 0}, "mean_difference": 0.265, "mean_absolute_difference_as_percent_of_the_mean_size": 23.1, "mean_absolute_difference_in_changes_between_members_as_percent_of_their_mean_size": 71.4}}}, {"quantity": "the classical barrier to capturing a hole, in eV, where the level is in the gap and the curves give one under 2.5", "methods_and_checks": ["DFT, in supercells of 120 to 224 sites, with the screened hybrid HSE06, r²SCAN with 1/ε∞ of exact exchange (DD-r²SCAN), the middle-range hybrid HISS and plain r²SCAN. Each has its own band edges and its own curves, along the line between the two charges' minima. A small v is a vacancy. These missed their lab check: half of 16 in HSE06 were 0.12 to 2.3 eV where the measured activation energy is under 0.09, so a high one doesn't show that the real capture is slow."], "members": [{"member": "(+1/0)", "note": "Its own record has further notes. HSE06's, DD-r²SCAN's and HISS's rest on an extended curve.", "DD-r²SCAN": 0.04, "HISS": 0.06}, {"member": "(-1/-2)", "note": "-1 is never the stable charge. Its own record has further notes. HSE06's, DD-r²SCAN's and HISS's rest on an extended curve.", "HSE06": 0.02, "DD-r²SCAN": 0.0, "HISS": 0.0, "r²SCAN": 0.0}]}]}